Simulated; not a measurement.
{"formula": "HgTe", "space_group": "F-43m", "property": "relaxed structure and ground state", "method": {"name": "SCAN", "program": "VASP 6.6.1", "in_general": "The crystal is relaxed with density functional theory in VASP, a plane-wave PAW code, using SCAN, a meta-GGA functional, with spin. DFT starts from a learned potential's guess (PET-MAD or PET-OMat) where that lies near the starting structure, and from the starting structure too where the guess goes far. A few collinear magnetic orders are tried wherever a moment survives, and the relaxation keeps the starting symmetry unless such an order lowers it. All this is at 0 K, for perfectly ordered crystals, without zero-point energy, spin–orbit coupling, a Hubbard U or long-range dispersion forces. VASP gives the energies, forces and stresses, and our own optimiser moves the atoms and the cell, with the stress corrected for the finite cutoff."}, "values": {"volume_Å3_per_atom": 34.16, "density_g_per_cm3": 7.98, "formation_energy_eV_per_atom": -0.161, "band_gap_eV": 0.0, "magnetic_order": "none"}, "structure": {"cell": {"a": 6.489}, "sites": [["Hg", "4a", 0, 0, 0], ["Te", "4c", 0.25, 0.25, 0.25]], "relaxed_in": "SCAN", "starting_structure": "a measured one from the Crystallography Open Database", "before_relaxation": {"space_group": "F-43m", "cell": {"a": 6.46}, "sites": [["Hg", "4a", 0, 0, 0], ["Te", "4c", 0.25, 0.25, 0.25]]}}, "measured": ["Measured at an unlisted temperature: a = 6.460 Å (Delves and Lewis, Journal of Physics and Chemistry of Solids 24, 549, 1963; COD 1537778). The relaxed volume is 1.4% larger."], "notes_on_the_results": {"notes": ["Relaxed HgTe: space group F-43m, 2 atoms in the primitive cell, 34.16 Å³ per atom, 7.98 g/cm³", "Neighbours: Hg has 4 Te at 2.81 Å [HgTe₄ tetrahedron]. Te has 4 Hg at 2.81 Å.", "Formation energy: −0.161 eV per atom, from simple cubic Hg (space group Pm-3m; SCAN puts this form 1 meV per atom lower than α-Hg) and trigonal Te (space group P3_121).", "Magnetism: no moments. No lower state came from starting with parallel spins.", "Band gap (SCAN): none, or under 0.05 eV, as the valence and conduction bands touch or nearly do. The density of states at the Fermi level, averaged over about 0.1 eV, is under 0.02 per eV per atom."]}, "run_times": {"this_calculation": ["VASP, SCAN single point, 3 runs (2 atoms, light settings): from 24 s (9×9×9 k-mesh) to 56 s (9×9×9 k-mesh, spin-polarised) on 4 vCPUs (AMD EPYC), summing to 1.8 min.", "The learned potential PET-OMat, finite-difference Hessian to precondition DFT's relaxation, 2 runs (2 atoms): 8 to 10 s each on 4 vCPUs (AMD EPYC).", "VASP, SCAN relaxation, 2 runs (2 atoms): 2.6 min (12×12×12 k-mesh, 3 steps) and 2.8 min (9×9×9 k-mesh, 4 steps) on 4 vCPUs (AMD EPYC).", "VASP, SCAN single point with band energies (2 atoms, 9×9×9 k-mesh, bands at 256 k-points): 2.4 min on 4 vCPUs (AMD EPYC).", "Together these used 39 vCPU-minutes."]}}